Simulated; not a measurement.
{"formula": "Cs2ThBr4F2", "space_group": "C2/m", "property": "Bader charges", "method": {"name": "r²SCAN+rVV10, with Bader's analysis of the density", "program": "our DFT code", "known_error": "In our tests on over 100 crystals, our DFT code's and VASP's mean charges of an element differed by 0.01 e in the median, and by about 0.3 e at most, in perchlorates, where our DFT code's match a calculation with all the electrons."}, "notes": ["A Bader charge is not an oxidation state: in a salt it's usually smaller, and in an alloy it also counts how the atoms share the space.", "Our own script averages the atoms' charges, and gives any maximum of the density on a bond between two like atoms of a non-metal or metalloid to those atoms.", "The values leave out spin–orbit coupling.", "The remaining notes are on the crystal's structure and ground state.", "The gap of a halide in r²SCAN+rVV10 is typically 25 to 35% too narrow, by our tests."], "values": {"mean_charges_e": {"Cs": 0.87, "Th": 2.67, "Br": -0.72, "F": -0.76}, "mean_basin_volumes_Å3": {"Cs": 38.4, "Th": 20.4, "Br": 40.8, "F": 19.6}}, "structure": {"cell": {"a": 12.363, "b": 8.123, "c": 6.105, "beta": 102.32}, "sites": [["Cs", "4i", 0.3325, 0, 0.674], ["Th", "2a", 0, 0, 0], ["Br", "8j", 0.1041, 0.2578, 0.7922], ["F", "4i", 0.1396, 0, 0.277]], "relaxed_in": "r²SCAN+rVV10", "starting_structure": "a calculated one from the Alexandria database"}, "ground_state": {"method": "r²SCAN+rVV10", "program": "our DFT code", "energy_above_hull_meV_per_atom": 66, "magnetic_order": "none"}, "run_times": {"this_property": ["Our DFT code, r²SCAN+rVV10 single point with Bader charges (9 atoms, 126 k-points): 37 s on 4 vCPUs (Intel Xeon)."]}}